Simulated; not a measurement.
{"formula": "Sr2Si5N8", "space_group": "Pmn2_1", "property": "surface energy and band edges", "of": {"face": "(0 1 0)", "termination": "Si, with 2 N at 0.22 Å beneath it as cut"}, "method": {"name": "r²SCAN on a slab, with HSE06 for the band edges that are marked so", "program": "dft", "known_error": "In our tests on ten faces, ionisation energies were on average 0.4 eV off in HSE06 and 0.8 in r²SCAN, and up to 1.1 and 1.7 too low (MgO), and seven faces' affinities 0.3 and 0.4 eV off on average, and up to 0.9 and 1.2; the surface energy is untested."}, "notes": ["The band edges are the crystal's own, and leave out the face's states in the gap.", "The cut breaks 22.5 Sr–N (2.55 to 2.72 Å) and 7.5 Si–N (1.71 Å) bonds per nm², for the two new faces together.", "The slab is bare and stoichiometric. A learned potential (PET-OMat) chose its cut and starting positions, from which r²SCAN relaxed it, with its middle held. A reconstruction may have been missed.", "The remaining notes are on the crystal's structure and ground state.", "The gap in r²SCAN is typically 20 to 30% too narrow, by our tests."], "caution": "Some of these results are doubtful; see the notes after them.", "values": {"surface_energy_J_per_m2": 2.31, "ionisation_energy_eV": 4.36, "electron_affinity_eV": 0.63, "ionisation_energy_hse06_eV": 4.82, "electron_affinity_hse06_eV": 0.36, "gap_at_face_eV": 1.47, "filled_surface_states_above_valence_top_eV": 0.36, "empty_surface_states_below_conduction_bottom_eV": 1.9, "tensile_surface_stress_averaged_over_directions_N_per_m": 2.3, "outer_atoms_move_out_from_slab_middle_A": {"Si": 0.03}}, "structure": {"cell": {"a": 5.707, "b": 6.834, "c": 9.331}, "sites": [["Sr", "2a", 0, 0.117, 0], ["Sr", "2a", 0, 0.1285, 0.3682], ["Si", "2a", 0, 0.5801, 0.9071], ["Si", "2a", 0, 0.5982, 0.4663], ["Si", "2a", 0, 0.9453, 0.6907], ["Si", "4b", 0.2482, 0.6672, 0.1854], ["N", "2a", 0, 0.414, 0.5951], ["N", "2a", 0, 0.5746, 0.0965], ["N", "2a", 0, 0.8093, 0.8462], ["N", "2a", 0, 0.8255, 0.5299], ["N", "4b", 0.2473, 0.0872, 0.6964], ["N", "4b", 0.2494, 0.5559, 0.3573]], "relaxed_in": "r²SCAN", "starting_structure": "a calculated one from the Materials Project", "slab": {"atoms": 90, "thickness_A": 20.5, "surface_cell": {"a": 5.71, "b": 9.33, "gamma": 90.0}}}, "ground_state": {"method": "r²SCAN", "program": "dft", "energy_above_hull_meV_per_atom": 0, "magnetic_order": "none"}, "notes_on_the_results": {"notes": ["Relaxing forms new N–N bonds of 1.58 Å.", "The face's states suggest that broken Si–N bonds are left dangling, and a face that rebonds can have a far lower energy and other band edges."]}, "run_times": {"this_property": ["The learned potential PET-OMat, first guess at the structure, which DFT may not use (30 atoms): 10 s on 4 vCPUs (Intel Xeon).", "The learned potential PET-OMat, screening and relaxations of candidate slabs, 4 runs (at most 128 atoms): from 2.5 min (1 face) to 14 min (13 faces) on 16 vCPUs (AMD EPYC), summing to 29 min.", "r²SCAN single point, 14 runs: from 14 s (60 atoms, 4 k-points, cell with vacuum) to 12 min (180 atoms, 40 k-points, cell with vacuum) on 16 vCPUs (AMD EPYC), summing to 30 min.", "r²SCAN single point, 5 runs: from 17 s (30 atoms, 36 k-points) to 93 s (60 atoms, 9 k-points, cell with vacuum) on 4 vCPUs, summing to 3.4 min.", "r²SCAN relaxation in a fixed cell, 2 runs (60 atoms, cell with vacuum, 6 steps): 77 s (6 k-points) and 2.0 min (9 k-points) on 4 vCPUs (Intel Xeon).", "r²SCAN relaxation in a fixed cell (60 atoms, 42 k-points, cell with vacuum, 5 steps): 6 s on one H100 GPU.", "r²SCAN relaxation in a fixed cell, 4 runs (cell with vacuum): from 29 s (60 atoms, 6 k-points, 8 steps) to 4.0 min (90 atoms, 42 k-points, 6 steps) on 16 vCPUs (AMD EPYC), summing to 6.1 min.", "HSE06 single point with band energies (30 atoms, 18 k-points, bands at 3 k-points): 31 s on 16 vCPUs (AMD EPYC).", "r²SCAN single point with band energies, 2 runs (30 atoms, bands at 1 k-point): 17 s (18 k-points) and 17 s (24 k-points) on 4 vCPUs (AMD EPYC).", "r²SCAN single point with band energies, 2 runs (90 atoms, cell with vacuum): 77 s (9 k-points, bands at 14 k-points) and 95 s (12 k-points, bands at 18 k-points) on 16 vCPUs (AMD EPYC).", "HSE06 single point, 3 runs (60 atoms, cell with vacuum): from 8.0 min (6 k-points) to 25 min (12 k-points) on 16 vCPUs (AMD EPYC), summing to 46 min.", "Together these used 31 vCPU-hours and 6 s of an H100.", "These runs were for 4 cuts of its faces together."]}}